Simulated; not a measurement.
{"formula": "BaIrP", "space_group": "P2_13", "property": "electric field gradients and quadrupole couplings", "method": {"name": "r²SCAN", "program": "dft", "known_error": "These runs use's own PAW data, which differ from the ground state's."}, "notes": ["The gradients are for atoms at rest. Vzz is the tensor's principal value of largest size. A coupling is the size of eQVzz/h, for the isotope's tabulated quadrupole moment Q (Stone, IAEA, INDC(NDS)-0833, 2021).", "Spin–orbit coupling is left out, which can move the gradients at and beside Ir. In our tests it moved some heavy elements' by next to nothing, and Bi's in Bi₂Se₃ by over half.", "The remaining notes are on the crystal's structure and ground state.", "A real form can lie above another if it is made at high pressure or temperature. DFT can also misrank two forms, as r²SCAN puts rutile above anatase, and hcp Co above bcc."], "caution": "Some of these results are doubtful; see the notes after them.", "values": {"sites": {"Ba": {"Vzz_1e21_V_per_m2": -7.28, "asymmetry": 0.0, "isotope": "137Ba", "quadrupole_coupling_size_MHz": 41.6, "highest_NQR_line_MHz": 20.8}, "Ir": {"Vzz_1e21_V_per_m2": 35.3, "asymmetry": 0.0, "Vzz_axis": "along ⟨111⟩", "isotope": "191Ir", "quadrupole_coupling_size_MHz": 697, "highest_NQR_line_MHz": 349}, "P": {"Vzz_1e21_V_per_m2": 2.53, "asymmetry": 0.0}}}, "structure": {"cell": {"a": 6.502}, "sites": [["Ba", "4a", 0.1203, 0.1203, 0.1203], ["Ir", "4a", 0.8475, 0.8475, 0.8475], ["P", "4a", 0.4031, 0.4031, 0.4031]], "relaxed_in": "r²SCAN", "starting_structure": "a calculated one from the Materials Project"}, "ground_state": {"method": "r²SCAN", "program": "dft", "energy_above_hull_meV_per_atom": 19, "magnetic_order": "none"}, "notes_on_the_results": {"notes": ["Among the atoms of Ir, Vzz lies along 4 different directions.", "By Löwdin's projections in the DFT code, Ir's d orbitals hold 8.15 electrons, and dxy + dx²−y² − (dxz + dyz)/2 − dz² is −0.43, with z along the axis of Vzz. These counts move charge from anions to cations, so they compare only between sites with like neighbours, and to about 0.03 electron. A positive imbalance makes Vzz more positive, but uneven p orbitals, which aren't counted, often outweigh it.", "The gradient at Ir is less sure than the known error says.", "At Ba and P, a coarser mesh of k-points may change the gradient by up to a quarter, or by 0.04 × 10²¹ V/m² where it is small.", "The remaining notes are on the crystal's structure and ground state.", "The crystal lies 19 meV per atom above another structure of this formula, one built by analogy with a form of BaPdP, in space group Cmce."]}, "run_times": {"this_property": ["r²SCAN single point with electric field gradients (12 atoms, 686 k-points): 71 s on 4 vCPUs (Intel Xeon).", "r²SCAN single point with electric field gradients on a coarser k-mesh as a check (12 atoms, 432 k-points): 42 s on 4 vCPUs (Intel Xeon).", "r²SCAN single point (12 atoms, 432 k-points): 22 s on 4 vCPUs (AMD EPYC).", "Together these used 9.0 vCPU-minutes."]}}